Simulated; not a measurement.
{"formula": "Fe", "space_group": "Im-3m", "property": "the elastic constants, and the bulk, shear and Young's moduli", "method": {"name": "small strains, starting from the crystal as relaxed in r²SCAN+rVV10", "program": "our DFT code", "run_in": "r²SCAN+rVV10", "as_run": ["Our DFT code strained the relaxed crystal, in r²SCAN+rVV10."], "in_general": "The cell is strained slightly along each independent direction, its atoms are relaxed, and the elastic constants are read from the stresses, in the ground state's own method and magnetic order. The moduli are Hill's means for a dense polycrystal at 0 K. They say how a perfect crystal gives at first, and nothing of when it yields or breaks. Our DFT code, VASP or ABINIT gives the forces and stresses, and our own scripts fit the constants to them. Outside our DFT code they also relax the atoms, and they correct VASP's stress for its cutoff."}, "notes": ["Our DFT code strained the relaxed crystal, in r²SCAN+rVV10."], "structure": {"cell": {"a": 2.857}, "sites": [["Fe", "2a", 0, 0, 0]], "relaxed_in": "r²SCAN+rVV10", "starting_structure": "a measured one from the Crystallography Open Database"}, "values": {"bulk_modulus_in_GPa": 182, "shear_modulus_in_GPa": 69, "Young's_modulus_in_GPa": 184}, "notes_on_the_results": {"notes": ["Elastic constants in GPa (atoms relaxed under strains of about 2%): C₁₁ = 233, C₁₂ = 157, C₄₄ = 103.", "A polycrystal, by Hill's mean: bulk modulus 182 GPa, shear modulus 69.2 GPa, Young's modulus 184 GPa, Poisson's ratio 0.33."]}, "run_times": {"this_calculation": ["Our DFT code, r²SCAN+rVV10 relaxation in a fixed cell for the elastic constants, 2 runs (1 atom, 33×33×33 k-mesh, spin-polarised, 1 step): 23 to 24 s each on 16 vCPUs (AMD EPYC).", "Our DFT code, r²SCAN+rVV10 relaxation in a fixed cell for the elastic constants (1 atom, 33×33×33 k-mesh, spin-polarised, 1 step): 17 s on 4 vCPUs (AMD EPYC).", "Together these used 14 vCPU-minutes."]}}